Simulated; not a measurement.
{"film": "Ru", "face": "Ru(10-11)", "precursor": "Ru(tmm)(CO)3", "co_reactants": ["NH3"], "abbreviations": {"tmm": "trimethylenemethane, C4H6"}, "about": "A calculated cycle of thermal atomic layer deposition (ALD), in growth on one face of the film itself, so it says nothing of nucleation on another material. Its values are calculated, and use a measurement only where they say so. The precursor and the process may never have been tried, and volatility wasn't calculated. * marks an adsorbed species, (g) a gas and (s) a solid. Formulas show which atoms are joined, and no multiple bonds.", "caveat": "In rev-vdW-DF2's tests of this slab with Cl, CO and an adatom, a finer k-mesh than the energies' moved an energy of adsorption by up to 0.02 eV (1.0%), a wider cell (where the site was the same) by 0.008 eV (0.4%), and more held layers by 0.09 eV (4.8%), where the percentages are of those energies' mean size.", "series": ["Thermal ALD on Ru(10-11) with NH3, in which the metal's precursor changes", "Thermal ALD on Ru(10-11) from Ru(tmm)(CO)3, in which the co-reactant changes", "Thermal ALD from Ru(tmm)(CO)3 and NH3, in which the film or its face changes"], "conditions": "Ru(tmm)(CO)3 at 10 Pa for 2 s, then NH3 at 100 Pa for 10 s, each followed by 5 s in vacuum.", "method": {"slab": "The slab was cut from the crystal at rev-vdW-DF2's lattice (a = 2.711, c = 4.276 Å), and is 6.5 Å thick, with its lowest 50% of atoms held. In rev-vdW-DF2 its surface energy is 10% above that of the lowest face that was tried, (0001).", "dft": "Plane-wave PAW DFT in our DFT code. Each adsorbed fragment and each step was calculated alone on a slab about 11 to 14 Å wide. Learned potentials proposed poses and paths, and rev-vdW-DF2 gave the structures and the adsorbates' harmonic vibrations. r²SCAN+rVV10, optB88-vdW and RPBE are single points on those. optB88-vdW is close kin to rev-vdW-DF2, so their agreement shows little. RPBE has no dispersion, and can leave a molecule unbound on those structures, which acts as a false barrier to its landing, so its kinetics means little for bulky precursors.", "network": "The steps were listed by rule: the loss of each ligand, the scissions of small fragments, chosen transfers of H and of ligands, and the ways to volatile products. A step outside that list may be faster. A metal complex or silane that any of our cycles doses is taken only in the pose in which it lands, even where a step makes it on the face. Some have a form that is lower by 0.2 to about 2 eV, so such a step can be far too slow. A larger ligand breaks down only by the one or two routes that a rough search with the learned potential PET-MAD found easiest, and takes H in one order. That choice matters: for one Ru precursor, adding other cycles' carbon fragments cut the growth 7 to 600 times, and the precursor's own deposition thousands of times.", "rates": "Harmonic transition-state theory, on the adsorbates' own modes less a saddle's lowest, with those under 50 cm⁻¹ raised to that, and ideal gases with their full entropy. There's no tunnelling, and equivalent paths count once. Diffusion and a molecule's landing in its adsorbed state are assumed to have no barrier. An atom joins or leaves a solid, with no barrier, as a bare adatom. On a flat face a lone one usually lies well above the solid, so the last ligand may leave more easily at a real step or island. A metal atom can also do so with one of the face's O, as at a kink, and in a further run with one halogen. Either can give etching, which may or may not be real. Where DFT's layers of a compound film's own elements, or of Al or Zn, gather into islands, atoms also pass straight between those and the solids, which can speed etching as well as growth, though a step's values are a lone adatom's. Other atoms first have to leave theirs.", "simulation": "Our own mean-field rate equations, with 15 sites a nm² and nothing fitted to measurements, ran from the clean face for up to 100 cycles. Residues can go on building up for thousands, so even a growth that isn't marked as still changing may later fall, or stop. By-products never return, one with a metal, Si or B but no C or H leaves no faster than its vapour pressure in that functional allows (where it isn't also a reactant, and the calculated solids and 100 Pa of O2 can make it up; RPBE's is often many powers of ten above the others', and can give false etching), and the face keeps its structure. In a cycle, residues stay on top and block the face, and a solid that their chemical potentials favour is only noted. The precursor was also run by itself, on the steps that all its cycles on this face share, and once more with its metal's carbides, nitrides, oxides and phosphides free to grow and one atomic layer of the film within reach. Any carbon of its own can also become graphite, with no barrier, in a third such run, and in no other. In those three its own O, and its N except on a nitride, are crowded as its other fragments are. No other solid has a surface of its own, so the model can miss the growth of an oxide that ends a real window. The cycles ended sooner only where they repeated exactly, or were very slow to integrate. Any others are marked as still changing if their deposit varied by over 5% plus 0.005 atoms a nm² in the last 30, unless they swing. A swing's mean can depend on the time steps. Bare foreign adatoms that are under 1e-20 a site name no solid, unless the face also holds islands of them, or bare carbon chains.", "crowding": "A fragment's binding weakens as in DFT's layers of it, or of one with the same two or more atoms other than H, and steeply beyond the densest, which a small cell can make too sharp for a large ligand. Any other, and NH3, is raised by the layer's spreading pressure times its van der Waals footprint, and if it's volatile by at most its binding. Any attraction in DFT's layers is left out, unless single atoms gather into islands. A gas with a calculated vapour pressure counts as volatile above 1e-4 Pa, a sharp switch that can itself start or stop the growth. Only this cycle's own layers lend their curves, so another cycle on this face may crowd the same fragment differently. A molecule that may lie on top of the layer takes almost no room, so one that evaporates slowly can pile up past a layer. A metal complex's saddle is raised as its reactants are, and any other by the mean of its two sides. There are no hydrogen bonds between unlike species, so NH3 and H2O are hindered too much. In 5678 of our rev-vdW-DF2 calculations of a fragment or a saddle in a layer of another, made after this rule was chosen, the mean rise was 0.52 eV, and 0.80 eV by this rule, whose mean error was 0.50 eV (77% of the rises' mean size). 40% of those layers were of O, CO, Cl or F, and 75% on pure metals. A full layer can jam, since a step's products need their whole size in it, which can give a false lack of growth. Growth can be very sensitive to those sizes: making one residue 7% smaller cut one cycle's a hundredfold, and giving fragments that differ only in H their own sizes, in place of one, moved some onsets by over 200 K, in several functionals alike. The model also assumes that H crowds only H, that bare metal atoms crowd only each other, that a co-reactant's own O, N, halogen, Si, B, Al or Zn species crowd only each other (but for O beside a halide or oxide precursor), and that all the rest crowd each other. In DFT's layers those groups do crowd each other. The assumption stands in for a real layer's defects and for reactions on top of it, so the groups' amounts can add up to more than a real face holds. One further run has a single group. Where a layer was calculated in two cells, and its lone fragment binds more strongly in the wider one than in the narrower, that gain is left out, as is any smaller repulsion."}, "checks_against_measurements": ["This model missed our pass mark against published processes (70% of each outcome right, and temperatures within 50 K, better than guessing their median and 75% in order). So did an earlier version, whose cases guided its changes. It ran at its own doses, on flat faces, and is fitted to no case, but wasn't built blind to any. Growth counted, self-limited or not, at any temperature that the paper tried, unless one foreign solid stayed favoured. The figures are rev-vdW-DF2's. Its new cases are too few for a pass. Of 6 processes that grew the metal, it grew it in 3, but all of those are just old cases with one more dose. In 6 that grew an oxide or a nitride, it grew no metal, but nothing else either. For 7 precursors, its temperatures of decomposition were a mean 219 K from the published ones (42% of the absolute temperature; +162 K with its sign), or 120 K (23%; +40 K) if their carbon can become graphite, against 85 K for guessing their median. Many of the published ones are only upper bounds, and one is disputed. On the old cases, which are no test of the changes, it grew the metal in 19 of the 24 that did (RPBE in 4, and rev-vdW-DF2 in 2 if every adsorbate crowds every other), and wrongly in 3 of the 11 that didn't. It was off by 78 K (16%; +58 K) in 18 lowest reported temperatures of growth, against 47 K for guessing, and by 267 K (50%; +255 K) in 8 of decomposition, or 126 K (24%; +37 K) with graphite, against 86 K. Temperatures outside 50 to 650 °C count as those ends, and without graphite 9 of the 15 precursors didn't decompose below 650 °C. Most of the processes that grew the metal burn the ligands of Ru, Rh or Ir, and none confirms the model's growth from a chloride, or of a silicide or an aluminide.", "The model also missed our pass mark on published processes for Co, Cu, Ni, Pt, W and four nitrides, with no silicide or aluminide among them. They were listed beforehand, but the model was then changed after runs on closely related cycles, and a few weren't calculated. In rev-vdW-DF2 it grew the metal in 13 of 15 that did (7 if every adsorbate crowds every other, and 4 in RPBE), though two of those were only a Cu precursor's own decomposition. The count stayed at 13 until more of nitrogen's steps were added, which made it 14, but that came after these results had been seen, so the gain is no test. It grew the metal in just 2 of 12 more that had been set aside as poorer tests. It grew a conducting nitride in 2 of 10 that did, and only from 450 °C. Of 28 that gave an oxide, another nitride or nothing, it wrongly grew the conductor in 11 (4 with that crowding), and nothing in 14. With O₂ or O₃ as the only co-reactant, all 12 processes of Co, Cu, Ni and W really gave oxides, but it gave the metal in 7. It was off by a mean 122 K (23% of the absolute temperature; +89 K with its sign) in 11 lowest reported temperatures of growth, most of all on the nitrides, against 79 K for guessing their median. In 11 temperatures of decomposition, many only bounds and none on Cu or Ni, it was off by 264 K (51%; +264 K), or 135 K (26%; +84 K) with graphite, against 66 K. Those figures count as 650 °C the 2 that didn't grow below that, and the 7 that didn't decompose (1 with graphite).", "Against the tabulated enthalpies of 26 whole reactions of 12 precursors (halides, carbonyls and RuO₄), for each molecule of precursor, the mean absolute error was 1.57 eV (47% of the mean size) in rev-vdW-DF2, 1.59 (47%) in r²SCAN+rVV10, 1.94 (57%) in optB88-vdW and 1.76 (52%) in RPBE. Every one was too far uphill in every method, so the methods' spread doesn't show this error. VASP repeated three of them in all but RPBE, and was a further 0.05 to 0.36 eV uphill (2% to 13% of the error). In rev-vdW-DF2, 93 differences between them of over 0.3 eV (5.1 on average) were 15% off, and 95% had the right sign. So rev-vdW-DF2 missed our pass mark (0.5 eV and 15%). For 3 that burn two precursors' ligands, the mean absolute error was 5.53 eV (8.9% of the mean size) in rev-vdW-DF2, 4.46 (7.1%) in r²SCAN+rVV10, 5.67 (9.1%) in optB88-vdW and 4.88 (7.8%) in RPBE. So rev-vdW-DF2 missed our pass mark (the same).", "Against 15 barriers of small molecules on Ru, Rh, Ir and NiAl, derived from measurements (three are those of functionals that match molecular beams, one of them RPBE), the mean absolute error was 0.41 eV (46% of the mean size) in rev-vdW-DF2, 0.50 (55%) in r²SCAN+rVV10, 0.35 (39%) in optB88-vdW and 0.16 (18%) in RPBE. On average rev-vdW-DF2 put the 7 from the gas 0.56 eV (77%) too low, the 5 splittings on the surface 0.29 eV (31%) too low and the 3 recombinations 0.28 eV (22%) too high. In rev-vdW-DF2, 29 differences between them of over 0.2 eV (0.87 on average) were 58% off, and 86% had the right sign. So rev-vdW-DF2 missed our pass mark (0.2 eV and 25%, with differences under 50% off and 85% right in sign). RPBE met it. Trends between faces are barely tested. No measured case had a halogen, a precursor or a large ligand, or was on Mo or a silicide.", "Against 9 binding energies of H, O and small molecules on Ru, Rh and Ir, derived from measurements, the mean absolute error was 0.33 eV (29% of the mean size) in rev-vdW-DF2, 0.49 (43%) in r²SCAN+rVV10, 0.33 (29%) in optB88-vdW and 0.29 (25%) in RPBE. In rev-vdW-DF2, all of them were too strong. RPBE's error is mostly that of NH₃ and two alkanes, which it binds too weakly or not at all. In rev-vdW-DF2, 7 differences between them of over 0.2 eV (0.61 on average) were 25% off, and 100% had the right sign. So rev-vdW-DF2 missed our pass mark (0.2 eV and 25%, with differences under 50% off and 85% right in sign). Trends between faces are barely tested. No measured case had a halogen, a precursor or a large ligand, or was on Mo or a compound."], "this_network": {"fragments": 70, "steps": {"with a saddle": 104, "with no saddle on their lowest proposed path": 2, "with an estimated top": 1}, "layers": 17}, "how_steps_are_given": "Each functional's list is the reaction energy and the barrier (electronic, in eV), and log10 of the rate constant per second at 200, 300 and 400 °C. All are for the bare face, and count from reactants that lie apart, so crowding changes them. A rate is the constant times each reactant's coverage, and a landing's is for one site at its dose's pressure. The bonds and the prefactor are rev-vdW-DF2's, and the prefactor goes with the electronic barrier at 300 °C. The lists of fastest steps rank only scissions, chosen transfers and desorption, and not additions or most other reverse steps, which may be faster.", "cycle": {"simulation": "rev-vdW-DF2's at 400 °C", "outcome": "self-limited growth", "its last cycle's balance for each Ru atom, to two figures, without traces but with side reactions, which an endless supply of gas can make huge": "Ru(tmm)(CO)3(g) + 140 NH3(g) → Ru(s) + 4 HCN(g) + 3 CO(g) + 200 H2(g) + 66 N2(g)", "route": "One closed route along that cycle's net flows, for one unit of Ru. Others run beside it, so its net reaction needn't be the balance.", "net": {"reaction": "Ru(tmm)(CO)3(g) + 4 NH3(g) → Ru(s) + 4 HCN(g) + 3 CO(g) + 7 H2(g)", "electronic energy, and free energy at 200, 300 and 400 °C with each gas at 1 bar, in eV": {"rev-vdW-DF2": [10.83, 3.24, 2.02, 0.79], "r²SCAN+rVV10": [12.01, 4.43, 3.21, 1.98], "optB88-vdW": [10.34, 2.76, 1.54, 0.31], "RPBE": [10.16, 2.57, 1.35, 0.12]}, "agreement": "The functionals agree on the sign at 300 °C, where they differ by up to 1.86 eV, or 92% of its mean size.", "by_other_methods": {"about": "Enthalpy at 298 K, partly from measurement. The gases and the solid's free atoms are in each method, in Gaussians, with rev-vdW-DF2's vibrations. The atoms condense by their elements' measured enthalpies of sublimation (CRC Handbook, 2000), and a compound forms from its elements in rev-vdW-DF2. It has no spin–orbit coupling, whose lowering of a heavy atom would put deposition further downhill. No rate or simulation uses it. Against the tabulated enthalpies of 12 reductions of gaseous halides and oxides by H₂, the mean absolute error was 0.46 eV (20% of the mean size) in ωB97M-V, 0.55 (23%) in ωB97M(2) and 0.35 (15%) in CCSD(T). So ωB97M-V missed our pass mark (0.5 eV and 15%). On the 26 reactions by which the slabs' methods were checked, the mean absolute error was 0.72 eV (21% of the mean size) in ωB97M-V, 0.85 (25%) in ωB97M(2) and 0.32 (9.4%) in CCSD(T). On the 3 that burn ligands, the mean absolute error was 1.68 eV (2.7% of the mean size) in ωB97M-V, 1.68 (2.7%) in ωB97M(2) and 0.32 (2.1%) in CCSD(T) (on the 1 that gave a value). No scored case had Rh or Ir.", "enthalpy_at_25_°C_eV": {"CCSD(T)": 7.98, "ωB97M-V": 8.01, "ωB97M(2)": 8.58}}}, "doses": [{"dose": "Ru(tmm)(CO)3", "sum": "Ru(tmm)(CO)3(g) + 2 C* → Ru(s) + 2 CHCC* + 3 CO(g) + 2 H2(g)", "steps": [{"step": "Ru(tmm)(CO)3(g) → Ru(tmm)(CO)3*", "rev-vdW-DF2": [-4.3, 0.0, 3.7, 3.7, 3.6], "r²SCAN+rVV10": [-4.97, 0.0, 3.7, 3.7, 3.6], "optB88-vdW": [-4.0, 0.0, 3.7, 3.7, 3.6], "RPBE": [-1.7, 0.0, 3.7, 3.7, 3.6]}, {"step": "Ru(tmm)(CO)3* → Ru(tmm)(CO)2* + CO*", "rev-vdW-DF2": [-0.86, 0.17, 10.9, 11.2, 11.5], "r²SCAN+rVV10": [-0.85, 0.2, 10.6, 11.0, 11.3], "optB88-vdW": [-0.88, 0.14, 11.3, 11.6, 11.7], "RPBE": [-0.72, 0.08, 11.9, 12.1, 12.2], "bonds_at_the_saddle": "Ru–C 2.16 Å", "log10_prefactor": 12.8}, {"step": "Ru(tmm)(CO)2* → Ru(tmm)(CO)* + CO*", "rev-vdW-DF2": [-0.38, 0.36, 10.0, 10.7, 11.2], "r²SCAN+rVV10": [-0.39, 0.45, 9.0, 9.9, 10.5], "optB88-vdW": [-0.32, 0.26, 11.0, 11.5, 11.9], "RPBE": [-0.53, 0.05, 13.0, 13.1, 13.1], "bonds_at_the_saddle": "Ru–C 2.41 Å", "log10_prefactor": 13.9}, {"step": "Ru(tmm)(CO)* → Ru(tmm)* + CO*", "rev-vdW-DF2": [-0.11, 0.2, 10.7, 11.1, 11.3], "r²SCAN+rVV10": [-0.15, 0.22, 10.5, 10.9, 11.2], "optB88-vdW": [-0.09, 0.11, 11.6, 11.8, 12.0], "RPBE": [-0.12, 0.09, 11.8, 12.0, 12.2], "bonds_at_the_saddle": "Ru–C 2.28 Å", "log10_prefactor": 12.8}, {"step": "Ru(tmm)* → Ru(CH2C(CH)CH2)* + H*", "rev-vdW-DF2": [-0.27, 0.4, 10.2, 10.7, 11.0], "r²SCAN+rVV10": [-0.29, 0.44, 9.7, 10.3, 10.7], "optB88-vdW": [-0.16, 0.49, 9.2, 9.9, 10.4], "RPBE": [-0.13, 0.53, 8.7, 9.5, 10.0], "bonds_at_the_saddle": "C–H 1.59 Å", "log10_prefactor": 14.1}, {"step": "Ru(CH2C(CH)CH2)* → Ru* + CH2C(CH)CH2*", "rev-vdW-DF2": [0.05, 0.84, 4.4, 6.0, 7.1], "r²SCAN+rVV10": [0.08, 0.89, 3.9, 5.5, 6.7], "optB88-vdW": [0.03, 0.85, 4.3, 5.8, 6.9], "RPBE": [0.12, 0.94, 3.4, 5.1, 6.3], "bonds_at_the_saddle": "Ru–C 2.40 Å", "log10_prefactor": 13.3}, {"step": "CH2C(CH)CH2* → CH2C(C)CH2* + H*", "rev-vdW-DF2": [-0.55, 0.26, 11.3, 11.6, 11.8], "r²SCAN+rVV10": [-0.65, 0.23, 11.6, 11.9, 12.1], "optB88-vdW": [-0.46, 0.33, 10.5, 11.0, 11.3], "RPBE": [-0.59, 0.22, 11.6, 11.9, 12.1], "bonds_at_the_saddle": "C–H 1.45 Å", "log10_prefactor": 13.9}, {"step": "CH2C(C)CH2* → CH2C(C)CH* + H*", "rev-vdW-DF2": [-0.15, 0.55, 8.4, 9.2, 9.7], "r²SCAN+rVV10": [-0.22, 0.55, 8.4, 9.2, 9.8], "optB88-vdW": [-0.02, 0.66, 7.2, 8.2, 8.9], "RPBE": [0.01, 0.71, 6.7, 7.8, 8.6], "bonds_at_the_saddle": "C–H 1.63 Å", "log10_prefactor": 14.0}, {"step": "CH2C(C)CH* → CH2CC* + CH*", "rev-vdW-DF2": [-0.83, 0.66, 6.6, 7.8, 8.6], "r²SCAN+rVV10": [-0.95, 0.67, 6.5, 7.7, 8.6], "optB88-vdW": [-0.82, 0.68, 6.4, 7.6, 8.4], "RPBE": [-0.86, 0.67, 6.5, 7.7, 8.5], "bonds_at_the_saddle": "C–C 1.98 Å", "log10_prefactor": 13.6}, {"step": "CH2CC* → CHCC* + H*", "rev-vdW-DF2": [-0.24, 0.49, 9.4, 10.1, 10.6], "r²SCAN+rVV10": [-0.31, 0.49, 9.4, 10.1, 10.6], "optB88-vdW": [-0.12, 0.59, 8.3, 9.2, 9.8], "RPBE": [-0.1, 0.61, 8.2, 9.1, 9.7], "bonds_at_the_saddle": "C–H 1.56 Å", "log10_prefactor": 14.4}, {"step": "CO* → CO(g)", "times": "3", "rev-vdW-DF2": [2.19, 2.19, -6.9, -2.9, -0.2], "r²SCAN+rVV10": [2.37, 2.37, -8.8, -4.5, -1.5], "optB88-vdW": [2.07, 2.07, -5.6, -1.8, 0.7], "RPBE": [1.63, 1.63, -0.9, 2.0, 4.0], "log10_prefactor": 16.3}, {"step": "CH* + C* → CHC*", "rev-vdW-DF2": [1.05, 1.58, -3.8, -0.8, 1.3], "r²SCAN+rVV10": [1.2, 1.72, -5.2, -2.0, 0.2], "optB88-vdW": [0.97, 1.55, -3.5, -0.6, 1.4], "RPBE": [0.96, 1.52, -3.1, -0.3, 1.7], "bonds_at_the_saddle": "C–C 1.92 Å", "log10_prefactor": 13.1}, {"step": "CHC* + C* → CHCC*", "rev-vdW-DF2": [0.85, 1.76, -5.8, -2.5, -0.2], "r²SCAN+rVV10": [0.99, 1.86, -6.8, -3.3, -0.9], "optB88-vdW": [0.73, 1.76, -5.8, -2.5, -0.2], "RPBE": [0.79, 1.75, -5.6, -2.3, -0.1], "bonds_at_the_saddle": "C–C 1.82 Å", "log10_prefactor": 13.0}, {"step": "2 H* → H2*, with no saddle by assumption", "times": "2", "note": "Many starts of H2* fell apart as they relaxed on the learned potential PET-MAD, so the simulation lets it split and rejoin with no saddle, beside any path that has one. DFT didn't test that.", "reaction_energy_eV": {"rev-vdW-DF2": 0.81, "r²SCAN+rVV10": 0.92, "optB88-vdW": 0.74, "RPBE": 0.74}}, {"step": "H2* → H2(g)", "times": "2", "rev-vdW-DF2": [0.53, 0.53, 9.0, 9.9, 10.5], "r²SCAN+rVV10": [0.68, 0.68, 7.4, 8.6, 9.4], "optB88-vdW": [0.47, 0.47, 9.6, 10.4, 10.9], "RPBE": [0.32, 0.32, 11.3, 11.8, 12.1], "log10_prefactor": 14.6}, {"step": "Ru* → Ru(s)", "reaction_energy_eV": {"rev-vdW-DF2": -0.82, "r²SCAN+rVV10": -0.86, "optB88-vdW": -0.75, "RPBE": -0.7}}]}, {"dose": "NH3", "sum": "2 CHCC* + 4 NH3(g) → 4 HCN(g) + 5 H2(g) + 2 C*", "steps": [{"step": "CHCC* → CHC* + C*", "times": "2", "rev-vdW-DF2": [-0.85, 0.91, 3.7, 5.3, 6.5], "r²SCAN+rVV10": [-0.99, 0.87, 4.2, 5.7, 6.8], "optB88-vdW": [-0.73, 1.04, 2.4, 4.3, 5.6], "RPBE": [-0.79, 0.96, 3.2, 4.9, 6.1], "bonds_at_the_saddle": "C–C 1.82 Å", "log10_prefactor": 13.4}, {"step": "NH3(g) → NH3*", "times": "4", "rev-vdW-DF2": [-1.22, 0.0, 5.3, 5.2, 5.2], "r²SCAN+rVV10": [-1.32, 0.0, 5.3, 5.2, 5.2], "optB88-vdW": [-1.22, 0.0, 5.3, 5.2, 5.2], "RPBE": [-0.73, 0.0, 5.3, 5.2, 5.2]}, {"step": "CHC* → CH* + C*", "times": "2", "rev-vdW-DF2": [-1.05, 0.52, 7.7, 8.6, 9.2], "r²SCAN+rVV10": [-1.2, 0.52, 7.7, 8.6, 9.2], "optB88-vdW": [-0.97, 0.58, 7.0, 8.1, 8.8], "RPBE": [-0.96, 0.55, 7.3, 8.3, 9.0], "bonds_at_the_saddle": "C–C 1.92 Å", "log10_prefactor": 13.2}, {"step": "NH3* → NH2* + H*", "times": "4", "rev-vdW-DF2": [-0.46, 0.87, 4.3, 5.6, 6.5], "r²SCAN+rVV10": [-0.56, 0.86, 4.4, 5.7, 6.6], "optB88-vdW": [-0.41, 0.93, 3.6, 5.0, 6.1], "RPBE": [-0.27, 1.05, 2.3, 4.0, 5.2], "bonds_at_the_saddle": "N–H 1.40 Å", "log10_prefactor": 13.3}, {"step": "NH2* → NH* + H*", "times": "4", "rev-vdW-DF2": [-0.64, 0.71, 7.3, 8.4, 9.1], "r²SCAN+rVV10": [-0.74, 0.71, 7.3, 8.3, 9.1], "optB88-vdW": [-0.54, 0.81, 6.3, 7.5, 8.4], "RPBE": [-0.46, 0.83, 6.0, 7.3, 8.2], "bonds_at_the_saddle": "N–H 1.40 Å", "log10_prefactor": 14.6}, {"step": "CH* → C* + H*", "times": "2", "rev-vdW-DF2": [-0.12, 0.9, 5.1, 6.6, 7.6], "r²SCAN+rVV10": [-0.23, 0.88, 5.3, 6.8, 7.8], "optB88-vdW": [-0.03, 1.01, 4.0, 5.7, 6.8], "RPBE": [-0.03, 0.97, 4.4, 6.0, 7.1], "bonds_at_the_saddle": "C–H 1.47 Å", "log10_prefactor": 14.5}, {"step": "NH* → H* + N*", "times": "4", "rev-vdW-DF2": [-0.03, 1.23, 1.7, 3.8, 5.2], "r²SCAN+rVV10": [-0.09, 1.28, 1.2, 3.3, 4.8], "optB88-vdW": [0.03, 1.25, 1.4, 3.5, 5.0], "RPBE": [-0.01, 1.16, 2.4, 4.4, 5.7], "bonds_at_the_saddle": "N–H 1.52 Å", "log10_prefactor": 14.5}, {"step": "C* + N* → CN*", "times": "4", "rev-vdW-DF2": [0.94, 2.12, -9.3, -5.4, -2.7], "r²SCAN+rVV10": [1.04, 2.25, -10.7, -6.6, -3.6], "optB88-vdW": [0.81, 2.11, -9.2, -5.3, -2.6], "RPBE": [0.79, 2.06, -8.7, -4.9, -2.2], "bonds_at_the_saddle": "C–N 1.76 Å", "log10_prefactor": 13.2}, {"step": "CN* + H* → HCN*", "times": "4", "rev-vdW-DF2": [0.34, 0.84, 4.1, 5.6, 6.8], "r²SCAN+rVV10": [0.49, 0.92, 3.2, 5.0, 6.2], "optB88-vdW": [0.28, 0.84, 4.1, 5.7, 6.8], "RPBE": [0.34, 0.85, 4.0, 5.6, 6.7], "bonds_at_the_saddle": "C–H 1.44 Å", "log10_prefactor": 13.0}, {"step": "HCN* → HCN(g)", "times": "4", "rev-vdW-DF2": [2.44, 2.44, -8.7, -4.2, -1.1], "r²SCAN+rVV10": [2.66, 2.66, -11.1, -6.2, -2.8], "optB88-vdW": [2.3, 2.3, -7.2, -3.0, 0.0], "RPBE": [1.6, 1.6, 0.3, 3.2, 5.2], "log10_prefactor": 17.2}, {"step": "2 H* → H2*, with no saddle by assumption", "times": "5", "values": "as above"}, {"step": "H2* → H2(g)", "times": "5", "values": "as above"}]}]}, "competing_reactions": {"fastest_steps_of_each_reactant_and_ligand": {"Ru(tmm)(CO)3*": [{"step": "Ru(tmm)(CO)3* → Ru(tmm)(CO)2* + CO*", "values": "as above"}, {"step": "Ru(tmm)(CO)3* → Ru(CH2C(CH)CH2)(CO)3* + H*", "rev-vdW-DF2": [-0.74, 0.55, 8.8, 9.6, 10.1], "r²SCAN+rVV10": [-0.79, 0.57, 8.6, 9.4, 10.0], "optB88-vdW": [-0.74, 0.63, 8.0, 8.9, 9.6], "RPBE": [-0.68, 0.63, 7.9, 8.9, 9.5], "bonds_at_the_saddle": "C–H 1.67 Å", "log10_prefactor": 14.4}, {"step": "Ru(tmm)(CO)3* → Ru(CO)3* + tmm*", "note": "Its top is the highest of several saddles. In DFT further bonds parted beyond its top.", "rev-vdW-DF2": [-0.61, 0.77, 6.7, 7.9, 8.8], "r²SCAN+rVV10": [-0.61, 0.77, 6.8, 8.0, 8.8], "optB88-vdW": [-0.61, 0.9, 5.4, 6.8, 7.8], "RPBE": [-0.48, 0.98, 4.5, 6.1, 7.2], "bonds_at_the_saddle": "Ru–C 3.27 Å", "log10_prefactor": 14.7}, {"step": "Ru(tmm)(CO)3* → Ru(tmm)(CO)3(g)", "rev-vdW-DF2": [4.3, 4.3, -27.2, -19.1, -13.4], "r²SCAN+rVV10": [4.97, 4.97, -34.3, -24.9, -18.4], "optB88-vdW": [4.0, 4.0, -24.0, -16.4, -11.2], "RPBE": [1.7, 1.7, 0.6, 3.8, 6.0], "log10_prefactor": 18.8}], "NH3*": [{"step": "NH3* → NH2* + H*", "values": "as above"}, {"step": "NH3* → NH3(g)", "rev-vdW-DF2": [1.22, 1.22, 3.1, 5.1, 6.5], "r²SCAN+rVV10": [1.32, 1.32, 2.0, 4.2, 5.7], "optB88-vdW": [1.22, 1.22, 3.1, 5.1, 6.5], "RPBE": [0.73, 0.73, 8.3, 9.4, 10.2], "log10_prefactor": 15.8}, {"step": "NH3* + O* → NH2* + OH*", "rev-vdW-DF2": [0.13, 0.96, 2.7, 4.3, 5.4], "r²SCAN+rVV10": [0.05, 0.97, 2.6, 4.2, 5.3], "optB88-vdW": [0.14, 0.94, 3.0, 4.5, 5.6], "RPBE": [0.33, 1.02, 2.2, 3.8, 5.0], "bonds_at_the_saddle": "N–H 1.50 Å, H–O 1.08 Å", "log10_prefactor": 12.7}], "tmm*": [{"step": "tmm* → CH2C(CH)CH2* + H*", "rev-vdW-DF2": [-0.13, 0.47, 9.1, 9.9, 10.4], "r²SCAN+rVV10": [-0.21, 0.49, 9.0, 9.7, 10.3], "optB88-vdW": [-0.04, 0.53, 8.5, 9.4, 9.9], "RPBE": [-0.05, 0.48, 9.1, 9.8, 10.3], "bonds_at_the_saddle": "C–H 1.65 Å", "log10_prefactor": 14.0}], "CO*": [{"step": "CO* → C* + O*", "rev-vdW-DF2": [-0.78, 1.51, -3.3, -0.5, 1.4], "r²SCAN+rVV10": [-0.95, 1.5, -3.2, -0.5, 1.4], "optB88-vdW": [-0.69, 1.59, -4.1, -1.3, 0.8], "RPBE": [-0.52, 1.73, -5.6, -2.5, -0.3], "bonds_at_the_saddle": "C–O 1.76 Å", "log10_prefactor": 12.7}, {"step": "CO* → CO(g)", "values": "as above"}]}, "the_precursor_alone": {"about": "One dose and purge of the precursor on the clean face at 400 °C, in rev-vdW-DF2's simulation.", "gases_given_off_less_taken_up_per_nm2": {"CO(g)": 12, "H2(g)": 9.3, "Ru(tmm)(CO)3(g)": -4.0}, "left_on_each_nm2": {"CHCC*": 5.1, "C2*": 0.3}, "one_of_its_routes": "Ru(tmm)(CO)3(g) → Ru(s) + 4/3 CHCC* + 3 CO(g) + 7/3 H2(g)", "steps": [{"step": "Ru(tmm)(CO)3(g) → Ru(tmm)(CO)3*", "values": "as above"}, {"step": "Ru(tmm)(CO)3* → Ru(tmm)(CO)2* + CO*", "values": "as above"}, {"step": "Ru(tmm)(CO)2* → Ru(tmm)(CO)* + CO*", "values": "as above"}, {"step": "Ru(tmm)(CO)* → Ru(tmm)* + CO*", "values": "as above"}, {"step": "Ru(tmm)* → Ru* + tmm*", "rev-vdW-DF2": [-0.08, 0.28, 9.9, 10.4, 10.8], "r²SCAN+rVV10": [0.0, 0.36, 9.0, 9.6, 10.1], "optB88-vdW": [-0.09, 0.25, 10.2, 10.6, 11.0], "RPBE": [0.04, 0.37, 8.9, 9.6, 10.1], "bonds_at_the_saddle": "Ru–C 2.90 Å", "log10_prefactor": 12.8}, {"step": "tmm* → CH2C(CH)CH2* + H*", "values": "as above"}, {"step": "CH2C(CH)CH2* → CH2C(C)CH2* + H*", "values": "as above"}, {"step": "CH2C(C)CH2* → CH2C(C)CH* + H*", "values": "as above"}, {"step": "CH2C(C)CH* → CH2CC* + CH*", "values": "as above"}, {"step": "CH2CC* → CHCC* + H*", "values": "as above"}, {"step": "CO* → CO(g)", "times": "3", "values": "as above"}, {"step": "CH* → C* + H*", "times": "2/3", "values": "as above"}, {"step": "CH* + C* → CHC*", "times": "1/3", "values": "as above"}, {"step": "CHC* + C* → CHCC*", "times": "1/3", "values": "as above"}, {"step": "2 H* → H2*, with no saddle by assumption", "times": "7/3", "values": "as above"}, {"step": "H2* → H2(g)", "times": "7/3", "values": "as above"}, {"step": "Ru* → Ru(s)", "values": "as above"}]}, "by_thermodynamics": {"about": "Each reactant's most favourable overall reaction by itself or with the film, whatever its rate, among the calculated solids and this network's gases, by rev-vdW-DF2's free energy at 300 °C.", "Ru(tmm)(CO)3": {"reaction": "Ru(tmm)(CO)3(g) → Ru(s) + 4 C(s) + 3/2 CO2(g) + 3/2 CH4(g)", "electronic energy, and free energy at 200, 300 and 400 °C with each gas at 1 bar, in eV": {"rev-vdW-DF2": [-3.36, -4.34, -4.53, -4.72], "r²SCAN+rVV10": [-3.42, -4.4, -4.59, -4.78], "optB88-vdW": [-3.28, -4.26, -4.45, -4.64], "RPBE": [-2.65, -3.63, -3.83, -4.01]}, "agreement": "The functionals agree on the sign at 300 °C, where they differ by up to 0.76 eV, or 17% of its mean size."}, "NH3": {"reaction": "NH3(g) → 3/2 H2(g) + 1/2 N2(g)", "electronic energy, and free energy at 200, 300 and 400 °C with each gas at 1 bar, in eV": {"rev-vdW-DF2": [0.84, -0.01, -0.12, -0.24], "r²SCAN+rVV10": [0.99, 0.14, 0.03, -0.09], "optB88-vdW": [0.77, -0.08, -0.19, -0.31], "RPBE": [0.8, -0.05, -0.16, -0.28]}, "agreement": "The functionals disagree on the sign at 300 °C, where they differ by up to 0.22 eV, or 176% of its mean size."}}, "decomposition_in_the_gas": {"method": "Single points in Gaussian bases in our DFT code, on PBE0-D3(BJ) structures, for the single steps that a search with the learned potential OrbMol-v2 found likeliest. Saddles have transition-state theory's rates, and bonds that break without one a ceiling, from rejoining at every collision. The rates are for 10 Pa of the vapour in 100 Pa of N2, and are forward ones alone, so less is lost where the products rejoin. Surfaces, chains and routes of several steps aren't counted, and can be far faster. Against 5 measured rates of silanes' and aluminium alkyls' eliminations at high pressure, the rates were off by a mean factor of 18.1 in ωB97M-V, 19.8 in PBE0-D3(BJ) and 86.0 in r²SCAN-D4. As free-energy barriers, in ωB97M-V, 8 differences between them of over 0.2 eV (0.68 on average) were 29% off, and 100% had the right sign. So ωB97M-V missed our pass mark (tenfold, with differences under 50% off and 85% right in sign). No transition metal's rate was checked, nor the slowing at low pressure. These rates aren't in the simulation.", "Ru(tmm)(CO)3": {"fastest_at_400_°C": "Ru(tmm)(CO)3 → Ru(tmm)(CO)2 + CO", "log10 of a ceiling on the calculated channels' forward rate per second at 200, 300 and 400 °C": {"ωB97M-V": [-0.9, 2.5, 4.6], "PBE0-D3(BJ)": [-3.2, 0.6, 3.2], "r²SCAN-D4": [-3.7, 0.2, 2.9], "ωB97M(2)": [-2.6, 1.1, 3.6], "CCSD(T)": [-1.5, 2.0, 4.3]}}, "NH3": {"fastest_at_400_°C": "NH3 → NH2 + H", "log10 of a ceiling on the calculated channels' forward rate per second at 200, 300 and 400 °C": {"ωB97M-V": [-38.2, -29.6, -23.6], "PBE0-D3(BJ)": [-36.8, -28.6, -22.7], "r²SCAN-D4": [-36.3, -28.1, -22.3], "ωB97M(2)": [-38.4, -29.8, -23.8], "CCSD(T)": [-37.9, -29.4, -23.5]}}}}, "simulated_growth": {"about": "Simulated every 25 °C. Growth is the metal's atoms a nm² in the last cycle, and counts from 0.15. It's unlimited, as in chemical vapour deposition, if it's over 30 or if a dose of the precursor by itself still deposits over a quarter as much after 200 to 1,900 s of it, on the shared steps, which lack any traps or routes that this cycle's add. That deposit may then still be changing, by tenfold or more. What one reactant deposits otherwise is named at about that share, and etching is a net loss of the metal. Such rates assume an endless supply of gas. Self-limited growth needn't be saturated, since the cycle may clear the residues that stop a reactant by itself. A window is where growth is self-limited, the metal's share of the deposit is within 9 at.% of the film's, the precursor doesn't go on depositing with its residues, and no foreign solid is named. One is named only if it's favoured at the end of every dose (in unlimited growth, of the precursor's), among the elements and the incomplete set of compounds, nearly all binary, that were calculated. The face also has to hold over one atom a nm² of each of its foreign elements, even if only in whole ligands, so a solid may be favoured within a window too. Of several, the one that gains most for each of its atoms is named, though another may be more stable. All four functionals put every checked deposition from a halide, a carbonyl or RuO4 too far uphill, by about half of its enthalpy's mean size, so a lack of growth, or etching, may be false even where they agree.", "doubt": "The precursor's carbon has no sink in the model's main runs, so any that stays shuts the face, and limits the growth by assumption. A lack of deposition by the precursor alone, or a window's upper end, is therefore no sign that it's stable. In the other limit, if its carbon can also become graphite with no barrier, which may be too easy, the precursor alone first goes on depositing at 275 °C in rev-vdW-DF2. Only bare C atoms and chains become graphite, so any other fragments can jam the face, and delay that by over 100 K. Whether rev-vdW-DF2 has a window rests on which adsorbates are assumed to crowd each other.", "rev-vdW-DF2": {"outcomes": {"50 to 325 °C": "no growth of Ru, with solid C favoured", "350 °C": "self-limited growth, with solid C favoured", "375 to 650 °C": "self-limited growth"}, "°C": [100, 150, 200, 250, 300, 350, 400], "Ru in a cycle": [0, 0, 0, 0, 0, 2.8, 2.9], "Ru from the precursor alone, with no sink for its carbon": [0, 0, 0, 0, 0, 0, 0], "Ru from the precursor alone, if its residues can form solids, and its carbon graphite, with no barrier": [0, 0, 0, 0.019, 5.4, 7.0, 26], "C left in broken ligands by its first dose": [8.2, 15, 16, 16, 16, 16, 16], "at_325_°C_where_the_cycles_give_no_growth": {"left_on_each_nm2": {"N*": 7.1, "CHCC*": 5.2, "C2*": 0.062}, "most_limiting_step": "C* + N* → CN*, in the dose and purge of NH3. Its barrier on the bare face is 2.12 eV. Made ten times faster both ways, it raises the growth a few cycles later from 0.013 to 3.2, the most of 20 tried that pile up no residue. Over the last 20 of 200 more cycles the mean growth is 3.2 with that haste, and 0.013 without."}}, "r²SCAN+rVV10": {"outcomes": {"50 to 325 °C": "no growth of Ru, with solid C favoured", "350 to 375 °C": "self-limited growth, with solid C favoured", "400 to 650 °C": "self-limited growth"}, "°C": [100, 150, 200, 250, 300, 350, 400], "Ru in a cycle": [0, 0, 0, 0, 0, 0.3, 2.9], "Ru from the precursor alone, with no sink for its carbon": [0.019, 0, 0, 0, 0, 0, 0], "Ru from the precursor alone, if its residues can form solids, and its carbon graphite, with no barrier": [0.024, 0, 0, 0, 5.3, 6.0, 14], "C left in broken ligands by its first dose": [7.5, 12, 16, 16, 16, 16, 16], "at_325_°C_where_the_cycles_give_no_growth": {"left_on_each_nm2": {"N*": 8.5, "CHCC*": 5.3}, "most_limiting_step": "C* + N* → CN*, in the dose and purge of NH3. Its barrier on the bare face is 2.25 eV. Made ten times faster both ways, it raises the growth a few cycles later from 0.0029 to 1.9, the most of 19 tried that pile up no residue. Over the last 20 of 200 more cycles the mean growth is 1.9 with that haste, and 0.0029 without."}}, "optB88-vdW": {"outcomes": {"50 to 350 °C": "no growth of Ru, with solid C favoured", "375 °C": "self-limited growth, with solid C favoured", "400 to 650 °C": "self-limited growth"}, "°C": [100, 150, 200, 250, 300, 350, 400], "Ru in a cycle": [0, 0, 0, 0, 0, 0.0084, 3.0], "Ru from the precursor alone, with no sink for its carbon": [0, 0, 0, 0, 0, 0, 0], "Ru from the precursor alone, if its residues can form solids, and its carbon graphite, with no barrier": [0, 0, 0, 0, 5.3, 5.7, 10], "C left in broken ligands by its first dose": [10, 15, 16, 16, 16, 16, 16], "at_350_°C_where_the_cycles_give_no_growth": {"left_on_each_nm2": {"N*": 5.3, "CHCC*": 5.2, "C2*": 0.075}, "most_limiting_step": "C* + N* → CN*, in the dose and purge of NH3. Its barrier on the bare face is 2.11 eV. Made ten times faster both ways, it raises the growth a few cycles later from 0.0084 to 3, the most of 29 tried that pile up no residue. Over the last 20 of 200 more cycles the mean growth is 3 with that haste, and 0.0084 without."}}, "RPBE": {"outcomes": {"50 to 350 °C": "no growth of Ru, with solid C favoured", "375 to 400 °C": "no growth of Ru", "425 to 650 °C": "self-limited growth"}, "°C": [100, 150, 200, 250, 300, 350, 400], "Ru in a cycle": [0, 0, 0, 0, 0.014, 0.1, 0.15], "Ru from the precursor alone, with no sink for its carbon": [0, 0, 0, 0, 0, 0, 0], "Ru from the precursor alone, if its residues can form solids, and its carbon graphite, with no barrier": [0, 0, 0.67, 5.4, 16, 1200, 11000], "still_changing_in_the_last_cycle": "300 °C", "C left in broken ligands by its first dose": [12, 11, 9.9, 9.7, 9.0, 8.1, 6.6], "at_400_°C_where_the_cycles_give_no_growth": {"left_on_each_nm2": {"C*": 4.1, "N*": 4.0}, "most_limiting_step": "NH3* → NH2* + H*, in the dose and purge of NH3. Its barrier on the bare face is 1.05 eV. Made ten times faster both ways, it raises the growth a few cycles later from 0.15 to 0.35, the most of 22 tried that pile up no residue. Over the last 20 of 200 more cycles the mean growth is 0.35 with that haste, and 0.15 without."}}, "rev-vdW-DF2, if every adsorbate crowds every other": {"50 to 625 °C": "no growth of Ru, with solid C favoured", "650 °C": "self-limited growth, with solid C favoured"}}, "one_simulated_cycle": {"about": "Cycle 3 of rev-vdW-DF2's simulation at 400 °C, on each nm². Only the largest amounts are given.", "doses": [{"dose": "Ru(tmm)(CO)3", "gases_given_off_less_taken_up": {"CO(g)": 8.7, "H2(g)": 6.2, "Ru(tmm)(CO)3(g)": -2.9, "N2(g)": 0.15, "HCN(g)": 0.011}, "left_after_its_purge": {"CHCC*": 5.0, "N*": 4.3, "C2*": 0.31}}, {"dose": "NH3", "gases_given_off_less_taken_up": {"H2(g)": 590, "NH3(g)": -390, "N2(g)": 190, "HCN(g)": 12}, "left_after_its_purge": {"N*": 4.6, "C*": 4.2}}]}, "simulated_window_up_to_400_°C": {"rev-vdW-DF2": "375 to 400 °C", "r²SCAN+rVV10": "400 °C", "optB88-vdW": "400 °C", "RPBE": "none", "agreement": "The functionals disagree on whether there is one.", "rev-vdW-DF2, if every adsorbate crowds every other": "none", "what the precursor's own deposition leaves of each window if its carbon can also become graphite with no barrier": {"rev-vdW-DF2": "none", "r²SCAN+rVV10": "none", "optB88-vdW": "none"}, "caveat": "Within rev-vdW-DF2's window, a long dose of the precursor by itself favours solid C. It might go on decomposing on that solid, which the model can't show, so a real window may end far lower.", "solids_within_a_cycle": "At 400 °C rev-vdW-DF2 favours solid C after Ru(tmm)(CO)3, by 0.90 eV an atom. The model keeps such atoms on top, for another dose to remove, so a real film may be less pure, or that solid.", "self-limited growth, without the window's other conditions": {"rev-vdW-DF2": "350 to 400 °C", "r²SCAN+rVV10": "350 to 400 °C", "optB88-vdW": "375 to 400 °C", "RPBE": "none"}}}